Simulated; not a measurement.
{"formula": "Pd4Sb", "space_group": "Cmmm", "property": "Mössbauer parameters", "of": {"nucleus": "121Sb"}, "method": {"name": "r²SCAN", "program": "dft", "known_error": "In our tests its isomer shifts missed 16 measured ones by 0.5 mm/s on average, and its quadrupole couplings missed 83 measured ones of various elements, three of them Sb's, by 10% in the median."}, "notes": ["The parameters are for atoms at rest. Velocities are for the γ ray of 37.13 keV. The coupling is eQVzz, for the ground level's tabulated quadrupole moment Q of −543 mb (Stone, IAEA, INDC(NDS)-0833, 2021).", "The isomer shift is against InSb, from the density at the nucleus by a straight line that is fitted to the measured shifts of 16 sites. In our tests that line put InSb itself at +0.47 mm/s, and not at zero. How well it ranks similar crystals hasn't been tested.", "Spin–orbit coupling is left out, which can move the gradients at and beside Sb. In our tests it moved some heavy elements' by next to nothing, and Bi's in Bi₂Se₃ by over half."], "values": {"sites": {"Sb": {"isomer_shift_mm_per_s": 1.64, "quadrupole_coupling_mm_per_s": 1.97, "Vzz_1e21_V_per_m2": -4.48, "asymmetry": 0.52, "Vzz_axis": "along b"}}}, "structure": {"cell": {"a": 4.058, "b": 10.774, "c": 3.99}, "sites": [["Pd", "4i", 0, 0.3429, 0], ["Pd", "4j", 0, 0.1577, 0.5], ["Sb", "2a", 0, 0, 0]], "relaxed_in": "r²SCAN", "starting_structure": "a calculated one from the Alexandria database"}, "ground_state": {"method": "r²SCAN", "program": "dft", "energy_above_hull_meV_per_atom": 71, "magnetic_order": "none"}, "notes_on_the_results": {"notes": ["By Löwdin's projections, Sb's valence shell holds 1.54 s and 3.18 p electrons, of which the p orbital along the axis of Vzz holds 1.08 electrons, and the two across it 1.05 each on average. These counts move charge from anions to cations, so they compare only between sites with like neighbours, and to about 0.03 electron. In our tests an imbalance of under 0.2 electron followed the gradient poorly. In a few test crystals an s electron was worth about −19 mm/s of shift, and a p electron +1.", "The remaining notes are on the crystal's structure and ground state.", "Another structure of this formula, one built by analogy with a form of LiPd₃Sb, in space group P-1, lies 64 meV per atom below the crystal."]}, "run_times": {"this_property": ["r²SCAN single point with electric field gradients (5 atoms, 4,500 k-points): 7 s on 16 vCPUs (AMD EPYC).", "r²SCAN single point with electric field gradients (5 atoms, 2,048 k-points): 35 s on 4 vCPUs (Intel Xeon).", "r²SCAN single point (5 atoms, 972 k-points): 31 s on 4 vCPUs (Intel Xeon).", "Together these used 6.3 vCPU-minutes."]}}